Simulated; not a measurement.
{"formula": "MgSO4", "space_group": "F-43m", "property": "elastic stiffness", "method": {"name": "r²SCAN, from the stresses under strains of about 1% with the atoms relaxed, at 0 K", "program": "dft", "known_error": "In our tests of r²SCAN on semiconductors and insulators without moments, the bulk modulus was typically 6% from the measured one (167 crystals), and the shear modulus 4%, mostly too high (57)."}, "notes": ["The constants are the independent ones, in Voigt's notation.", "The first three moduli are a polycrystal's, as Hill's means of Reuss's and Voigt's bounds, and they give the sound speeds and the Debye temperature. The hydrostatic bulk modulus is a single crystal's, in the limit of zero pressure. The minimum conductivity is Cahill's estimate of what vibrations alone would carry in the same solid fully disordered, at high temperature, and isn't the crystal's.", "An elastically stable crystal can still have unstable vibrations.", "The remaining notes are on the crystal's structure and ground state.", "The gap in r²SCAN is typically 20 to 30% too narrow, by our tests."], "structure": {"cell": {"a": 7.804}, "sites": [["Mg", "4a", 0, 0, 0], ["S", "4c", 0.25, 0.25, 0.25], ["O", "16e", 0.1416, 0.1416, 0.1416]], "relaxed_in": "r²SCAN", "starting_structure": "a calculated one from the Open Quantum Materials Database"}, "values": {"bulk_modulus_GPa": 67.5, "shear_modulus_GPa": 13.5, "young_modulus_GPa": 38.0, "poisson_ratio": 0.41, "elastically_stable": true, "elastic_constants_GPa": {"C11": 76.6, "C12": 62.9, "C44": 21.1}, "density_g_per_cm3": 1.68, "hydrostatic_bulk_modulus_GPa": 67.5, "bulk_modulus_bounds_GPa": [67.5, 67.5], "shear_modulus_bounds_GPa": [11.6, 15.4], "universal_anisotropy_index": 1.6, "bulk_over_shear_modulus": 4.99, "young_moduli_along_x_y_z_GPa": [19.9, 19.9, 19.9], "linear_compressibilities_along_x_y_z_per_TPa": [4.94, 4.94, 4.94], "longitudinal_sound_speed_km_per_s": 7.13, "transverse_sound_speed_km_per_s": 2.83, "mean_sound_speed_km_per_s": 3.21, "debye_temperature_K": 353, "minimum_lattice_thermal_conductivity_W_per_m_K": 0.97}, "measured": ["Measured on MgSO4 (Cmcm): bulk modulus 64.11 GPa (neutron powder diffraction to 6.4 GPa at room temperature).", "Measured on MgSO4 (orthorhombic): density 2.93 g/cm³ (observed density).", "Measured on MgSO4 (orthorhombic): density 2.93 g/cm³.", "Measured on MgSO4 (orthorhombic, Cmcm): density 2.96 g/cm³."], "ground_state": {"method": "r²SCAN", "program": "dft", "energy_above_hull_meV_per_atom": 79, "magnetic_order": "none"}, "notes_on_the_results": {"notes": ["The remaining notes are on the crystal's structure and ground state.", "The crystal lies 79 meV per atom above another structure of this formula, a measured one (COD 2300128) in space group Cmcm."]}, "run_times": {"this_property": ["r²SCAN relaxation in a fixed cell for the elastic constants, 3 runs (6 atoms, 6×6×6 k-mesh): from 7 s (1 step) to 40 s (6 steps) on 4 vCPUs (Intel Xeon), summing to 76 s."]}}